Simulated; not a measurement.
{"formula": "TeO3", "space_group": "R-3c", "property": "point defect", "of": {"defect": "interstitial Li"}, "method": {"name": "HSE06 supercell at one k-point, with the atoms held where r²SCAN left them after a search in PBEsol, and corrected for its size", "program": "VASP 6.6.1, with our DFT code for the band gap and the permittivities, and pydefect 0.10.1 for the correction", "known_error": "This sort of defect wasn't checked systematically, but donors' levels deeper than 0.1 eV were 0.3 eV from measured ones on average, and anion vacancies' 0.5 eV."}, "notes": ["Charges from +1 to −1 were calculated, in a supercell of 64 atoms whose images lie 9.9 Å apart. There, at one mean-value k-point, away from Γ, VASP relaxed five defect structures with PBEsol, and then, with r²SCAN, the best at each charge that the defect held. A relaxation stops, often at its first step in the second functional, once it is predicted to gain under 4 meV more in the first or 8 meV in the second, and that gain is counted. One that runs out of steps may have up to 50 meV left. The size correction (after Kumagai and Oba) uses a static permittivity of 11.6 to 14.7 by axis.", "Only the nearest neighbours are listed, so longer bonds may be left out.", "The remaining notes are on the crystal's structure and ground state.", "The gap in r²SCAN is typically 20 to 30% too narrow, by our tests."], "caution": "Some of these results are doubtful; see the notes after them.", "values": {"host_band_gap_eV": 2.93, "stable_charges": [1, 0], "transition_levels": [{"charges": "+1/0", "above_valence_band_eV": 2.89, "below_conduction_band_eV": 0.04, "kind": "shallow donor"}]}, "structure": {"cell": {"a": 4.945, "c": 13.079}, "sites": [["Te", "6b", 0, 0, 0], ["O", "18e", 0.3644, 0, 0.25]], "relaxed_in": "r²SCAN", "starting_structure": "a measured one from the Crystallography Open Database"}, "ground_state": {"method": "r²SCAN", "program": "our DFT code", "energy_above_hull_meV_per_atom": 0, "magnetic_order": "none"}, "notes_on_the_results": {"notes": ["VASP then ran HSE06 on two of the defect's structures and on the perfect cell, with the atoms held. Those are the states that were stable in r²SCAN or might become so, and the hybrid hasn't tested any other charge. The valence-band top is the perfect cell's highest level, moved by r²SCAN's step from its k-point to the true top, and the gap of 2.9 eV is HSE06's by our DFT code. These values leave out spin–orbit coupling, which hardly changes the ground state's gap.", "As the Fermi level rises through the gap, the defect's charge goes from +1 to 0. (+1/0) is shallow: no deeper state of its electron was found, and a hydrogen-like model with a calculated band mass of 0.53 free-electron masses binds it by roughly 0.045 eV. No negative state was found to be stable in the gap.", "Counting from the valence-band top, the study from r²SCAN's energies, in the same gap, has (+1/0) shallow, about 0.045 eV from the conduction-band bottom by a hydrogen-like model.", "At a charge of +1, it has 6 O at 1.91 to 2.20 Å.", "In HSE06 some of the charge is in a band at a charge of 0, so that state is left out.", "These further numbers aren't settled. A state at a charge of 0 isn't counted, since some of the charge is in a band. If it is counted, then by HSE06's own states, at +1 and 0, (+1/0) lies 0.18 eV inside the conduction band. The energy of so spread an electron depends on the cell. At its one k-point, the perfect crystal's lowest empty level lies 0.47 eV above the conduction-band bottom, and the electron gains up to 0.18 eV by exchange with itself.", "A shallow level's depth isn't the hybrid's own, since the model takes its mass and permittivity from the study in r²SCAN. HSE06 often makes so wide a gap too narrow, by a few tenths of an eV or, in the widest, by over 2 eV, so levels may lie further from one edge or both than is given, and one just inside the true gap may be missed."]}, "run_times": {"this_property": ["Our DFT code, r²SCAN single point (8 atoms, 100 k-points): 5 s on 4 vCPUs (AMD EPYC).", "Our DFT code, HSE06 single point with band energies (8 atoms, 100 k-points, bands at 2 k-points): 22 s on 16 vCPUs (AMD EPYC).", "Our DFT code, r²SCAN single point with band energies (8 atoms, 6×6×6 k-mesh, bands at 4 k-points): 5 s on 4 vCPUs (AMD EPYC).", "Our DFT code, r²SCAN DFPT Γ-point phonons, permittivity and Born charges with their ground state (8 atoms, 196 k-points, 196-point k-mesh for the density and further k-points of its own for the field's response): 22 s on 16 vCPUs (AMD EPYC).", "pydefect, finite-size charge corrections, 6 runs: 2 to 3 s each on 4 vCPUs (AMD EPYC), summing to 15 s.", "Its runs, timed or not, include those on the perfect crystal, and the semilocal search for the defect's structures."]}}